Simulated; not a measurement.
{"formula": "Au", "space_group": "Im-3m", "property": "Bader charges", "method": {"name": "r²SCAN, with Bader's analysis of the density", "program": "our DFT code", "known_error": "In our tests on over 100 crystals, our DFT code's and VASP's mean charges of an element differed by 0.01 e in the median, and by about 0.3 e at most, in perchlorates, where our DFT code's match a calculation with all the electrons."}, "notes": ["A Bader charge is not an oxidation state: in a salt it's usually smaller, and in an alloy it also counts how the atoms share the space.", "Our own script averages the atoms' charges, and gives any maximum of the density on a bond between two like atoms of a non-metal or metalloid to those atoms.", "Electrons between the atoms, as in an electride, count as an atom's unless the density has a maximum there.", "The values leave out spin–orbit coupling."], "caution": "The crystal's structure or ground state is in some doubt; see the notes after the results.", "structure": {"cell": {"a": 3.278}, "sites": [["Au", "2a", 0, 0, 0]], "relaxed_in": "r²SCAN", "starting_structure": "a calculated one from the Materials Cloud three-dimensional crystals database, as copied in the data set Massive Atomic Diversity"}, "values": {"mean_charges_e": {"Au": 0.0}, "mean_basin_volumes_Å3": {"Au": 17.6}}, "ground_state": {"method": "r²SCAN", "program": "our DFT code", "energy_above_hull_meV_per_atom": 20, "magnetic_order": "none"}, "notes_on_the_results": {"notes": ["The remaining notes are on the crystal's structure and ground state.", "Another structure of this formula, one from the Materials Project in space group Fm-3m, lies 20 meV per atom below the crystal."]}, "run_times": {"this_property": ["Our DFT code, r²SCAN single point with Bader charges (1 atom, 23×23×23 k-mesh): 3 s on 4 vCPUs (Intel Xeon)."]}}